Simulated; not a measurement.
{"material": "A free film of monoclinic (P2₁/c) HfO2 with (110) faces, 8 layers of cations thick, with its lattice free, bare", "series": ["A free film of monoclinic (P2₁/c) HfO2 with (110) faces, 8 layers of cations thick, bare. What changes is the strain.", "A free film of HfO2 with faces that come from the fluorite cube's {110}, 8 layers of cations thick, with its lattice free, bare. What changes is the phase and its face.", "A free film of a compound in the phase monoclinic (P2₁/c) with (110) faces, 8 layers of cations thick, with its lattice free, bare. What changes is the compound."], "method": "Plane-wave PAW DFT in VASP 6.6.1, with static nuclei and a 600 eV cutoff, on a neutral periodic film of Hf16O32 with 14 Å of vacuum and a dipole correction. It was cut from the crystal's r²SCAN+rVV10 structure (indexed on a cell of 5.087, 5.183 and 5.249 Å at 90.0°, 99.3° and 90.0°), with a face of 5.249 × 7.262 Å at 96.5°. Energies are on a 2×1 k-mesh that is shifted off Γ. Levels are on a 2×2 one with Γ, which can miss a band's edge, and so are HSE06's energies, as differences from r²SCAN+rVV10's. One-shot HSE06 is HSE06's energy and levels on r²SCAN+rVV10's orbitals, without self-consistency. There is no vibrational energy, substrate or electrode. It began as the film that was found at that lattice with the help of the learned potential PET-MAD, whose search is in its own record, and r²SCAN+rVV10 then relaxed its atoms and its face's cell, with steps from PET-MAD. Areas are those before that, and its bonds are compared with the crystal's with that strain undone. Every atom was free, with no symmetry. The other functionals' values are single points on that structure and on its crystal's. By our own marks, a film keeps its phase if at most a twentieth of its middle layers' bonds break, as few are new, and as vectors they lie within 0.42 Å of the crystal's on average. A bond that moves by over 1.2 Å counts as broken.", "known_errors": ["r²SCAN+rVV10's bare surface energies, as means over Wulff shapes, against 17 measured on oxides, nearly all by calorimetry on powders: 28% off on average (our mark is 25%), and 7 are too large in size; the changes between them are 79% off (mark 50%), and 37 of 49 go the right way. This missed our marks. The measurements disagree too: monoclinic ZrO2 has 3.45 J/m² by its heat of solution (Radha et al., 2009), and 1.93 by that of adsorbing water (Drazin and Castro, 2015).", "r²SCAN+rVV10's shifts of the outer atoms, against 18 from diffraction on TiO2, Al2O3, MgO and ZnO: 64% off on average (our mark is 40%), and 12 are too large in size; 16 of 18 have the right sign. This missed our marks.", "The crystals' ionisation energies in HSE06, one-shot or self-consistent, against 9 from photoemission on oxides and GaN: 7% off on average (our mark is 10%), and 3 are too large in size; the changes between them are 71% off (mark 50%), and 24 of 27 go the right way. This missed our marks.", "A search with twice the effort, from another seed, found a lower form, by over 0.02 J/m², in 0 of 40 bare films that keep their phase. The largest gain was 0.00 J/m², or 0% of their mean surface energy.", "The records give the forms so found, but a film with no such start may have missed as much.", "In PBEsol, Quantum ESPRESSO's energies for each area differ from VASP's by 1.1% on average, in 82 of our bare films.", "On average over the 348 of our bare HfO2 films that had both, one-shot HSE06 differs from self-consistent HSE06 by 0.3% in the energy for each area, +0.05 eV (+0.6%) in the ionisation energy and +0.13 eV (+2.5%) in the gap.", "Another code, our DFT code, with its own PAW files, puts the polar, antipolar and tetragonal crystals' r²SCAN+rVV10 energies over the monoclinic's within 2.1 meV per cation of VASP's, and within 3.5%."], "thickness_at_the_crystal's_density_nm": 1.44, "r²SCAN+rVV10_phase": "Of the 78 bonds that its middle has as cut, it has broken 0, and it has made 0 new. As vectors they lie 0.15 Å from the crystal's. The coordination there is 6.7. So it keeps its phase.", "energies": {"about": "The film's energy over that of its crystal, for the area of its two faces, so it's their mean.", "surface_energy_J_per_m2": {"r²SCAN+rVV10": 1.865, "r²SCAN": 1.624, "PBEsol": 1.5, "LDA": 1.696, "one-shot HSE06": 1.478, "HSE06": 1.472, "spread_as_percent_of_the_main_value": 21}, "the_compound's_usual_phase": "monoclinic (P2₁/c)", "the_film's_energy_over_that_phase's_crystal_meV_per_cation": {"r²SCAN+rVV10": 551.1, "r²SCAN": 479.9, "PBEsol": 443.2, "LDA": 501.0, "one-shot HSE06": 436.8, "HSE06": 435.0}}, "r²SCAN+rVV10_stress": {"principal_strains_percent": [1.76, -1.39], "energy_gained_by_freeing_the_lattice_meV_per_cation": 10.4}, "levels_eV": {"the_top's_vacuum_over_the_bottom's": {"r²SCAN+rVV10": 0.01, "r²SCAN": 0.01, "PBEsol": 0.01, "LDA": 0.01, "HSE06": 0.01}, "about_the_edges": "Against the vacuum beside each face. The film's own edges are its last filled and first empty levels, wherever in the film they lie. The crystal's edges are those of the bulk, placed by the mean potential at the middle layers' cations, so they leave out surface states and confinement.", "the_film's_own_edges": {"r²SCAN+rVV10": {"top": {"ionisation_energy": 6.18, "electron_affinity": 1.77}, "bottom": {"ionisation_energy": 6.17, "electron_affinity": 1.76}, "gap": 4.41}, "one-shot HSE06": {"top": {"ionisation_energy": 6.92, "electron_affinity": 1.49}, "bottom": {"ionisation_energy": 6.92, "electron_affinity": 1.49}, "gap": 5.43}, "HSE06": {"top": {"ionisation_energy": 6.85, "electron_affinity": 1.56}, "bottom": {"ionisation_energy": 6.85, "electron_affinity": 1.55}, "gap": 5.3}}, "the_crystal's_edges": {"r²SCAN+rVV10": {"top": {"ionisation_energy": 6.24, "electron_affinity": 1.69}, "bottom": {"ionisation_energy": 6.24, "electron_affinity": 1.68}, "gap": 4.56}, "one-shot HSE06": {"top": {"ionisation_energy": 6.98, "electron_affinity": 1.22}, "bottom": {"ionisation_energy": 6.97, "electron_affinity": 1.22}, "gap": 5.75}, "HSE06": {"top": {"ionisation_energy": 6.91, "electron_affinity": 1.25}, "bottom": {"ionisation_energy": 6.9, "electron_affinity": 1.25}, "gap": 5.65}}}, "r²SCAN+rVV10_structure": {"about": "Coordinations are Hoppe's effective ones, with their weighted bond lengths. An anion's charge is Bader's, with its hydrogens'. A face's anions are those down to 1.2 Å under its outer layer of cations.", "space_group_within_0.05_A": "P-1", "its_cut_leaves_two_like_faces": true, "the_crystal": {"coordination": 6.8, "bond_A": 2.125, "bader_charge_e": 2.65, "anions": ["4 O on 3 cations at 2.08 Å, -1.30 e", "4 O on 4 cations at 2.19 Å, -1.35 e"]}, "layers_of_cations_from_the_top": {"coordination": [5.4, 6.5, 6.6, 6.7, 6.7, 6.6, 6.5, 5.4], "bond_A": [2.066, 2.122, 2.114, 2.12, 2.12, 2.114, 2.122, 2.066], "bader_charge_e": [2.58, 2.64, 2.65, 2.65, 2.65, 2.65, 2.64, 2.58]}, "spacings_between_them_A": [1.244, 2.253, 1.429, 2.16, 1.429, 2.252, 1.244], "their_changes_from_the_crystal's_percent": [-17.3, 7.2, -5.0, 2.8, -5.0, 7.1, -17.3], "each_face's_anions_and_any_foreign_ones_inside": {"top": ["1 O on 2 cations at 1.98 Å, -1.25 e", "4 O on 3 cations at 2.10 Å, -1.31 e"], "bottom": ["1 O on 2 cations at 1.98 Å, -1.25 e", "4 O on 3 cations at 2.10 Å, -1.31 e"]}, "cell_A": [[5.341, -0.009, 0.0], [-0.848, 7.117, 0.0], [0.0, 0.0, 26.9]], "fractional_positions": {"O": "0.3659 0.5285 0.7398; 0.8938 0.5381 0.7382; 0.4784 0.9502 0.7333; 0.9992 0.0177 0.7287; 0.7758 0.2677 0.6809; 0.2856 0.3148 0.6660; 0.8929 0.7504 0.6624; 0.3873 0.7378 0.6583; 0.4783 0.0415 0.6085; 0.9803 0.0527 0.6060; 0.5982 0.4609 0.6022; 0.1062 0.5250 0.5843; 0.8460 0.7733 0.5505; 0.3564 0.8445 0.5322; 0.9818 0.2495 0.5267; 0.4824 0.2561 0.5257; 0.5591 0.5558 0.4743; 0.0596 0.5625 0.4733; 0.6851 0.9675 0.4678; 0.1954 0.0386 0.4494; 0.9353 0.2869 0.4156; 0.4431 0.3511 0.3978; 0.0610 0.7592 0.3939; 0.5630 0.7704 0.3914; 0.6539 0.0741 0.3417; 0.1482 0.0616 0.3376; 0.7553 0.4972 0.3340; 0.2650 0.5442 0.3191; 0.0420 0.7942 0.2713; 0.5627 0.8615 0.2667; 0.1470 0.2738 0.2617; 0.6749 0.2834 0.2602", "Hf": "0.0809 0.3058 0.7255; 0.1709 0.7674 0.7209; 0.6147 0.5126 0.6803; 0.6902 0.9835 0.6737; 0.1665 0.8098 0.5967; 0.2583 0.2809 0.5898; 0.7041 0.0197 0.5434; 0.7877 0.4917 0.5369; 0.2537 0.3202 0.4631; 0.3373 0.7923 0.4565; 0.7830 0.5311 0.4102; 0.8749 0.0022 0.4033; 0.3508 0.8283 0.3263; 0.4263 0.2993 0.3197; 0.8702 0.0445 0.2791; 0.9600 0.5062 0.2744"}}, "run_times": ["a crystal's r²SCAN+rVV10 relaxation in VASP, with steps from PET-MAD, 3 runs (12 to 24 atoms): 415 to 482 s each on 16 vCPUs (AMD EPYC).", "a search of the faces with the learned potential PET-MAD, 3 runs (48 atoms): 143 to 252 s each on 16 vCPUs (AMD EPYC, Intel Xeon).", "a film's r²SCAN+rVV10 relaxation in VASP, with steps from PET-MAD, 2 runs (48 atoms): 497 to 744 s each on 16 vCPUs (AMD EPYC).", "relaxations with the learned potential PET-MAD, 2 runs (48 atoms): 19 to 36 s each on 8 vCPUs (AMD EPYC).", "a film's single points in VASP, in r²SCAN+rVV10, r²SCAN, PBEsol and the LDA, with Bader's charges by critic2 (48 atoms): 815 s on 16 vCPUs (AMD EPYC).", "a film's one-shot HSE06 single point in VASP, after one in r²SCAN+rVV10 (48 atoms): 841 s on 16 vCPUs (AMD EPYC).", "a film's HSE06 single point in VASP, after one in r²SCAN+rVV10 (48 atoms): 5,467 s on 32 vCPUs (AMD EPYC).", "a crystal's single points in VASP, in r²SCAN+rVV10, r²SCAN, PBEsol and the LDA, with Bader's charges by critic2 (12 atoms): 161 s on 8 vCPUs (AMD EPYC).", "a crystal's one-shot HSE06 single point in VASP, after one in r²SCAN+rVV10, 2 runs (12 atoms): 135 to 168 s each on 8 vCPUs (AMD EPYC).", "a crystal's HSE06 single point in VASP, after one in r²SCAN+rVV10, 2 runs (12 atoms): 583 to 1,142 s each on 32 vCPUs (AMD EPYC).", "a crystal's single points in VASP, in r²SCAN+rVV10, r²SCAN, PBEsol and the LDA, with Bader's charges by critic2 (12 atoms): 176 s on 16 vCPUs (AMD EPYC).", "a crystal's r²SCAN+rVV10 relaxation in VASP, with steps from PET-MAD, 6 runs (12 atoms): 264 to 519 s each on 8 vCPUs (AMD EPYC)."]}